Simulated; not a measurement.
{"formula": "Ti3Pd2Cu", "space_group": "Cmmm", "property": "magnetic ordering temperature, exchange couplings and magnons", "method": {"name": "r²SCAN linear response, with a classical Monte Carlo", "program": "The DFT code and UppASD 6.0.2"}, "notes": ["The spins are turned slightly, with all the electrons free to relax, and the energy is mapped on E = −Σ J e·e over pairs of unit vectors, so a positive J favours parallel spins.", "The Curie–Weiss temperature is much rougher than an ordering temperature, and can have the wrong sign where couplings compete.", "A coupling's neighbours are the number of such pairs that an atom of its first site has, on average.", "An element's sites are numbered as they come in the structure.", "The remaining notes are on the crystal's structure and ground state.", "r²SCAN can give a metal moments that are too large, or that the real one lacks, and can choose the wrong order."], "caution": "Some of these results are doubtful; see the notes after them.", "values": {"neel_temperature_K": 111, "mean_field_temperature_K": 273, "curie_weiss_temperature_K": 231, "model_keeps_the_order": true, "magnon_bandwidth_meV": 520, "mean_spins_with_what_they_induce_μB": {"Ti1": 0.79, "Ti2": 0.83}, "chief_couplings": [{"pair": "Ti1–Ti2", "distance_Å": 2.76, "neighbours": 4, "spins": "parallel", "J_meV": 25.8}, {"pair": "Ti1–Ti2", "distance_Å": 3.98, "neighbours": 2, "spins": "parallel", "J_meV": -4.5}, {"pair": "Ti1–Ti2", "distance_Å": 5.59, "neighbours": 4, "spins": "parallel", "J_meV": -4.2}, {"pair": "Ti2–Ti2", "distance_Å": 2.83, "neighbours": 2, "spins": "parallel", "J_meV": 21.9}, {"pair": "Ti2–Ti2", "distance_Å": 3.88, "neighbours": 1, "spins": "parallel", "J_meV": -5.8}, {"pair": "Ti2–Ti2", "distance_Å": 3.88, "neighbours": 2, "spins": "opposed", "J_meV": -1.6}, {"pair": "Ti2–Ti2", "distance_Å": 3.92, "neighbours": 2, "spins": "parallel", "J_meV": -4.7}, {"pair": "Ti2–Ti2", "distance_Å": 5.52, "neighbours": 2, "spins": "parallel", "J_meV": -4.0}, {"pair": "Ti2–Ti2", "distance_Å": 5.52, "neighbours": 4, "spins": "opposed", "J_meV": 0.5}, {"pair": "Ti1–Ti1", "distance_Å": 3.88, "neighbours": 2, "spins": "opposed", "J_meV": -0.9}, {"pair": "Ti1–Ti1", "distance_Å": 3.92, "neighbours": 2, "spins": "parallel", "J_meV": -5.9}]}, "structure": {"cell": {"a": 3.923, "b": 11.841, "c": 3.876}, "sites": [["Ti", "2a", 0, 0, 0], ["Ti", "4i", 0, 0.336, 0], ["Pd", "4j", 0, 0.1638, 0.5], ["Cu", "2c", 0.5, 0, 0.5]], "relaxed_in": "r²SCAN", "starting_structure": "a calculated one from the Alexandria database"}, "ground_state": {"method": "r²SCAN", "program": "dft", "energy_above_hull_meV_per_atom": 66, "magnetic_order": "antiferromagnetic"}, "notes_on_the_results": {"notes": ["In this calculation it is a metal.", "All of one atom's couplings add up to: Ti1 +82.1, Ti2 +63.9 meV. In such a sum each counts as positive where it favours this order. The model fades them out between 12 and 24 Å, and each sum is of the faded ones, though the chief couplings are given whole. In the model, parallel spins lie 5.3 meV per spin above this order, with the structure held.", "In the model this order is stable against every small turn, so no spiral, canting or other order lies lower.", "Moments this small change their size as they turn, which the model leaves out, so the temperatures may be wrong by a factor of two or more. Couplings that oppose this order cancel 47% of those that favour it. The Monte Carlo's figure is sensitive to errors in that share.", "The magnons are from linear spin-wave theory without anisotropy, and long waves travel at 7.9 km/s in the fastest direction. The long waves' speed in the slowest direction couldn't be settled. But the long waves depend too much on distant couplings for that to be given as a value. The higher magnons would be broadened by the electrons' spin flips. The model holds these small moments at a fixed size, so its magnons may be far off.", "The response is on a k-mesh of 756 points, with a smearing of 0.1 eV.", "A metal's distant couplings converge slowly. In our test on 142 metals of up to 16 atoms, by the force theorem, a k-mesh 1.5 times as fine, with the couplings faded out by 36 Å, changed the mean-field temperature by a median 1%. It changed those stiffnesses and magnon speeds that we would give as values by a median 3%, and one in ten by over 14%, and it reversed the order's stability against small turns in 9 of the metals."]}, "run_times": {"this_property": ["r²SCAN single point (12 atoms, 96 k-points, spin-polarised, light settings): 20 s on 4 vCPUs (Intel Xeon).", "r²SCAN single point with exchange couplings (12 atoms, 756 k-points, spin-polarised): 26 min on 16 vCPUs (Intel Xeon).", "UppASD, classical Heisenberg Monte Carlo temperature scan with the model's ground state and spin waves (6 spins and 5,800 couplings per cell, supercells of some thousands of spins): 6.4 min on 4 vCPUs (AMD EPYC).", "Together these used 7.3 vCPU-hours."]}}